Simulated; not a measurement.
{"formula": "NdN", "space_group": "Fm-3m", "property": "band gap under pressure", "method": {"name": "r²SCAN, from cells of slightly less and more volume with the shape and atoms relaxed, at 0 K", "program": "our DFT code", "known_error": "In our tests of r²SCAN on nine mostly stiff crystals without moments, the gap's dE/d ln V was on average 1.0 eV from the measured one and its dE/dP 7 meV per GPa, though a soft crystal's error per GPa can be many times that; none of those tests used our PAW files with 4f in the core."}, "notes": ["With 4f held in the core, the band edges are those of the other electrons, and the real crystal may have a 4f level between them.", "The remaining notes are on the crystal's structure and ground state.", "Nd is calculated as trivalent, with its 4f electrons held in the core, so their moment and levels are left out. Its PAW file is pslibrary's, regenerated with an added f projector that was set by agreement with VASP."], "caution": "The crystal's structure or ground state is in some doubt; see the notes after the results.", "values": {"gap_slope_with_pressure_meV_per_GPa": -13.1, "gap_slope_with_log_volume_eV": 1.94, "least_direct_gap_slope_with_log_volume_eV": 3.14, "hydrostatic_bulk_modulus_GPa": 148}, "structure": {"cell": {"a": 5.156}, "sites": [["Nd", "4a", 0, 0, 0], ["N", "4b", 0.5, 0.5, 0.5]], "relaxed_in": "r²SCAN", "starting_structure": "a measured one from the Crystallography Open Database"}, "measured": ["The measured bulk modulus is 146 ± 12 GPa, by high-pressure x-ray diffraction, on a powder (Ehrenreich-Petersen et al., Journal of Applied Physics, 2020).", "A bulk modulus that is fitted to volumes under pressure depends on how fast the fit lets it rise with pressure, and can be off by several per cent. At room temperature it also tends to lie below its value at 0 K."], "ground_state": {"method": "r²SCAN", "program": "our DFT code", "energy_above_hull_meV_per_atom": 0, "band_gap_eV": 0.12, "magnetic_order_without_4f_moments": "none"}, "notes_on_the_results": {"notes": ["With 1% less and more volume (steps of 0.01 in ln V), and the shape and atoms relaxed, the pressure changes by +1.51 and −1.44 GPa, which is a bulk modulus of 148 GPa.", "The r²SCAN gap changes by −20 meV when squeezed and by +19 meV when stretched, so dE/d ln V is 1.94 eV and dE/dP is −13.1 meV per GPa.", "The least direct gap changes by −32 meV when squeezed and by +31 meV when stretched, so its dE/d ln V is 3.14 eV and its dE/dP is −21.3 meV per GPa.", "The remaining notes are on the crystal's structure and ground state.", "In r²SCAN, a gap as narrow as this crystal's is often half the real one, or less."]}, "run_times": {"this_property": ["Our DFT code, r²SCAN relaxation in a fixed cell, 3 runs (2 atoms, 10×10×10 k-mesh, 1 step): 5 to 6 s each on 4 vCPUs (AMD EPYC), summing to 16 s.", "Our DFT code, r²SCAN single point with band energies, 2 runs (2 atoms, 9×9×9 k-mesh, bands at 132 k-points): 4 to 5 s each on 4 vCPUs (AMD EPYC).", "Together these used 1.7 vCPU-minutes."]}}